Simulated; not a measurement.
{"title": "Oxidant's insertion, on hydroxylated β-Ga₂O₃(010), with 5.8 terminal OH and 5.8 bridging OH per nm²: first GaMe₃ binds at O–H and loses Me as CH₄; and in this step H₂O₂ puts one oxygen into the grafted atom's bond to Me", "sort": "oxidant's insertion", "process": "Steps of this sort occur in a co-reactant's half-cycle of atomic layer deposition. These molecules and this surface are one of many combinations that were calculated for comparison, and need not be a working process.", "equation": "O–GaMe₂* + H₂O₂ → O–GaMe(OMe)* + H₂O", "notation": "A star marks what is bound to the surface. The atoms before a grafted atom count the surface's hydrogens that its ligands have taken, and it may be bonded to more. Me is methyl.", "surface": "hydroxylated β-Ga₂O₃(010), with 5.8 terminal OH and 5.8 bridging OH per nm², carrying the product of O–H* + GaMe₃ → O–GaMe₂* + CH₄. Its Ga atom is bonded to one O and one OH of the face's own", "molecules": ["GaMe₃, trimethylgallium (TMGa)", "H₂O₂, hydrogen peroxide"], "series": [{"series": "on several surfaces: first GaMe₃ binds at X–H and loses Me as CH₄; and in this step H₂O₂ puts one oxygen into the grafted atom's bond to Me", "what_changes": "the surface", "here": "hydroxylated β-Ga₂O₃(010), with 5.8 terminal OH and 5.8 bridging OH per nm²"}, {"series": "on hydroxylated β-Ga₂O₃(010), with 5.8 terminal OH and 5.8 bridging OH per nm²: first GaL₃ binds at O–H and loses L as HL; and in this step H₂O₂ puts one oxygen into the grafted atom's bond to L", "what_changes": "the ligand L", "here": "Me"}, {"series": "on hydroxylated β-Ga₂O₃(010), with 5.8 terminal OH and 5.8 bridging OH per nm²: first GaMe₃ binds at O–H and loses Me as CH₄; and in this step a molecule puts one oxygen into the grafted atom's bond to Me", "what_changes": "the molecule", "here": "H₂O₂"}], "method": {"slab": "The slab was cut from the bulk crystal, with 6 planes, of which the lowest 2 are held. Water was split on it, at places that were sought with the learned potential PET-MAD and ranked in r²SCAN+rVV10. Its back has the same ending, which is held too. The cell has r²SCAN+rVV10's own lattice constants. For this record DFT relaxed all but the 64 held atoms of the slab's 176 (Ga₄₉C₂H₃₇O₈₈), in a periodic cell of 11.59 by 12.21 Å at 104° (1.37 nm²) that is 27.5 Å high.", "dft": "Plane-wave PAW DFT in our DFT code, with a cutoff of 540 eV (around which the plane waves fade out), the Γ point alone, Gaussian smearing of 0.01 eV and a dipole correction. Each gas is one molecule in a box, at the same cutoff. Structures were converged on r²SCAN+rVV10's own forces, to 0.03 eV/Å unless a doubt says otherwise, by our optimiser, in which a learned potential only chooses the next point. Each energy is then a single point with a search for lower electronic states, magnetic ones included. The values in HSE06-D3(BJ), rev-vdW-DF2, RPBE and ωB97M-V are such single points on r²SCAN+rVV10's structures, and not those methods' own minima or saddles. RPBE has no dispersion term, so can put a state that dispersion binds, as it does a large adsorbed molecule, far too high.", "search": "Paths were searched with the potential PET-MAD (PET-MAD-S 1.6, learned from r²SCAN without spin), with D3(BJ) added. From 2 choices of reacting atoms it relaxed 224 poses with the bonds half made, tried to climb from 32 of them to saddles, and drove the bonds from 20 other starts, and found 7 paths, repeats included. A second learned potential made 183 further searches for saddles and relaxed 200 poses of the adsorbed gas. The path that is given began as the second potential's proposal. 5 of the lowest paths were then tried in DFT. The record gives one that runs downhill from the gas if there is one, and otherwise the lowest, preferring those without side reactions. Each saddle has a negative curvature in DFT, and was followed down on both sides. A lower path, or another reaction altogether, may exist. Any barrier between the gas and the path's start wasn't searched for in DFT.", "zero_point_terms": "They are harmonic, from the vibrations of 16 atoms at and around the reacting bonds, with all the others held. Each is for r²SCAN+rVV10's own states, and needn't suit a method whose value is between others.", "warnings": "The optimiser's points go through the program's interface for dynamics, which can warn of a trajectory's energy whenever the search jumps to an unrelated structure. A real change of electronic state at a given structure shows against its single point, and is then listed as a doubt."}, "known_errors": ["This sort of step hasn't been checked against measurements. Where 17 of our saddles' energies from the gas were set against experiments, mostly for small molecules on silicon and metals, r²SCAN+rVV10 was off by 0.38 eV on average (70% of their mean size), and too low in 16. On the same structures the error was 0.30 eV (55%) in rev-vdW-DF2, 0.28 eV (51%) in RPBE.", "In 97 random steps of this kind, searched with one potential, a second search with twice the tries found a path more than 0.1 eV lower, or one with no barrier, in 16, where barriers averaged 0.9 eV. Three slower ones hadn't ended, and neither search can find a mechanism that wasn't among its routes.", "On our structures, mostly of non-metals, VASP's single points repeated 133 of r²SCAN+rVV10's barriers to 0.008 eV on average (1% of their mean size), and 159 reaction energies to 0.012 eV (1%). A finer k-mesh moved such values by under 0.01 eV on average (under 1%), and by 0.17 eV at most.", "Energies are electronic ones, extrapolated to no smearing, with no zero-point, thermal or entropy terms and no spin–orbit coupling. They hold for this slab and coverage, and the slab's size wasn't varied for this case."], "reacting_bonds": {"site_and_mechanism": "with the oxygen entering the bond", "bonds_to_form": ["Ga168–O177", "C169–O177", "H179–O178"], "bonds_to_break": ["Ga168–C169", "O177–O178", "O177–H179"]}, "outcome": "Two saddles were found on the path.", "values": [{"quantity": "barrier", "definition": "The energy of saddle 1 less that of the adsorbed complex. The path itself starts 0.30 eV above the latter, and no barrier between those two was calculated. The barrier leaves out saddle 2, since the gas's O–O bond has already parted in intermediate 1, which lies 4.3 eV below the reactants in r²SCAN+rVV10.", "eV": {"r²SCAN+rVV10": 0.92, "HSE06-D3(BJ)": 1.46, "rev-vdW-DF2": 0.83, "RPBE": 1.04, "ωB97M-V": 1.7}, "agreement": "The slab's 4 methods with dispersion span 0.87 eV, or 95% of r²SCAN+rVV10's value.", "zero_point_term_to_add_eV": {"r²SCAN+rVV10": -0.05}}, {"quantity": "saddle's energy from the gas", "definition": "The energy of saddle 1 less that of the reactants apart. It's negative where the saddle lies below the gas's level.", "eV": {"r²SCAN+rVV10": -0.15, "HSE06-D3(BJ)": 0.58, "rev-vdW-DF2": -0.04, "RPBE": 0.88, "ωB97M-V": 0.7}, "agreement": "The slab's 4 methods with dispersion disagree on the sign, and span 0.85 eV, or 567% of r²SCAN+rVV10's value. RPBE, without dispersion, has the opposite sign to r²SCAN+rVV10.", "zero_point_term_to_add_eV": {"r²SCAN+rVV10": 0.01}}, {"quantity": "reverse barrier", "definition": "The energy of saddle 1 less that of the path's end. It's the largest such rise on the way back from the path's end.", "eV": {"r²SCAN+rVV10": 4.82, "HSE06-D3(BJ)": 5.27, "rev-vdW-DF2": 4.45, "RPBE": 4.34, "ωB97M-V": 5.65}, "agreement": "The slab's 4 methods with dispersion span 1.20 eV, or 25% of r²SCAN+rVV10's value.", "zero_point_term_to_add_eV": {"r²SCAN+rVV10": -0.14}}, {"quantity": "adsorption energy", "definition": "The energy of the adsorbed complex less that of the reactants apart. It's negative where the gas binds, before it reacts. Only places near the reacting sites were searched.", "eV": {"r²SCAN+rVV10": -1.07, "HSE06-D3(BJ)": -0.88, "rev-vdW-DF2": -0.87, "RPBE": -0.16, "ωB97M-V": -1.0}, "agreement": "The slab's 4 methods with dispersion agree on the sign, and span 0.20 eV, or 19% of r²SCAN+rVV10's value. RPBE, without dispersion, has the same sign as r²SCAN+rVV10.", "zero_point_term_to_add_eV": {"r²SCAN+rVV10": 0.06}}, {"quantity": "reaction energy", "definition": "The energy of the products apart less that of the reactants apart. It's negative where the step releases energy. The surface after was relaxed from this path's end, and may not be in its lowest form.", "eV": {"r²SCAN+rVV10": -4.11, "HSE06-D3(BJ)": -3.99, "rev-vdW-DF2": -3.84, "RPBE": -3.43, "ωB97M-V": -4.14}, "agreement": "The slab's 4 methods with dispersion agree on the sign, and span 0.30 eV, or 7% of r²SCAN+rVV10's value. RPBE, without dispersion, has the same sign as r²SCAN+rVV10.", "zero_point_term_to_add_eV": {"r²SCAN+rVV10": 0.03}}, {"quantity": "reaction energy to the lowest product found", "definition": "The same equation's energy, to the lowest product of a separate search over sites and conformers, which a learned potential proposed and DFT relaxed. No path to that product was calculated. This case's series take this value. Its route or site, before it relaxed: with the oxygen entering the bond. In it Ga168 is bonded to O138, O177, C173 and O156; C169 is bonded to H172, H171, H170 and O177; O177 is bonded to C169, Ga168 and Ga127.", "eV": {"r²SCAN+rVV10": -4.19, "HSE06-D3(BJ)": -4.07, "rev-vdW-DF2": -3.94, "RPBE": -3.57, "ωB97M-V": -4.24}, "agreement": "The slab's 4 methods with dispersion agree on the sign, and span 0.30 eV, or 7% of r²SCAN+rVV10's value. RPBE, without dispersion, has the same sign as r²SCAN+rVV10."}, {"quantity": "reaction energy before anything leaves", "definition": "The energy of the path's end less that of the reactants apart.", "eV": {"r²SCAN+rVV10": -4.97, "HSE06-D3(BJ)": -4.68, "rev-vdW-DF2": -4.49, "RPBE": -3.46, "ωB97M-V": -4.94}, "agreement": "The slab's 4 methods with dispersion agree on the sign, and span 0.48 eV, or 10% of r²SCAN+rVV10's value. RPBE, without dispersion, has the same sign as r²SCAN+rVV10.", "zero_point_term_to_add_eV": {"r²SCAN+rVV10": 0.16}}, {"quantity": "desorption energy of what leaves", "definition": "The energy of the products apart less that of the path's end. It includes the surface's relaxation afterwards, and no barrier to it was searched for.", "eV": {"r²SCAN+rVV10": 0.86, "HSE06-D3(BJ)": 0.7, "rev-vdW-DF2": 0.66, "RPBE": 0.03, "ωB97M-V": 0.8}, "agreement": "The slab's 4 methods with dispersion agree on the sign, and span 0.20 eV, or 23% of r²SCAN+rVV10's value.", "zero_point_term_to_add_eV": {"r²SCAN+rVV10": -0.13}}], "rate_constants": {"about": "log₁₀ of rates in s⁻¹ over one saddle at one site, by harmonic transition-state theory. Each takes its method's energies, and r²SCAN+rVV10's quantum vibrations of the atoms that the zero-point terms cover, with those under 50 cm⁻¹ raised to that. The spread is that of the methods with dispersion. It isn't the whole error, since tunnelling, other paths, anharmonic motion and the other atoms' entropy are left out. None is given where a barrier is too low for the theory, or from a molecule that the method binds by under 3kT. They haven't been checked against measurements, and aren't rates of growth or etching.", "tables": [{"of": "From the gas over saddle 1. It's for a free site and an ideal gas at 1 Torr, and holds while adsorbed molecules mostly desorb again. None is given where they would mostly fill the site.", "rates": [{"celsius": 100, "log10_per_second": {"r²SCAN+rVV10": null, "HSE06-D3(BJ)": -7.5, "rev-vdW-DF2": 1.0, "RPBE": -11.5, "ωB97M-V": null}}, {"celsius": 200, "log10_per_second": {"r²SCAN+rVV10": 2.1, "HSE06-D3(BJ)": -5.8, "rev-vdW-DF2": 0.9, "RPBE": -8.9, "ωB97M-V": -7.0}, "spread_in_decades": 9.1}, {"celsius": 300, "log10_per_second": {"r²SCAN+rVV10": 1.8, "HSE06-D3(BJ)": -4.6, "rev-vdW-DF2": 0.9, "RPBE": -7.2, "ωB97M-V": -5.7}, "spread_in_decades": 7.5}, {"celsius": 400, "log10_per_second": {"r²SCAN+rVV10": 1.7, "HSE06-D3(BJ)": -3.8, "rev-vdW-DF2": 0.9, "RPBE": -6.0, "ωB97M-V": -4.7}, "spread_in_decades": 6.4}]}, {"of": "From the adsorbed complex over saddle 1. The molecule can desorb instead, so this doesn't rank gases by how readily they react.", "rates": [{"celsius": 100, "log10_per_second": {"r²SCAN+rVV10": 0.7, "HSE06-D3(BJ)": -6.6, "rev-vdW-DF2": 2.0, "RPBE": -0.9, "ωB97M-V": -9.8}, "spread_in_decades": 11.8}, {"celsius": 200, "log10_per_second": {"r²SCAN+rVV10": 3.2, "HSE06-D3(BJ)": -2.4, "rev-vdW-DF2": 4.3, "RPBE": null, "ωB97M-V": -5.0}, "spread_in_decades": 9.3}, {"celsius": 300, "log10_per_second": {"r²SCAN+rVV10": 4.9, "HSE06-D3(BJ)": 0.2, "rev-vdW-DF2": 5.8, "RPBE": null, "ωB97M-V": -1.9}, "spread_in_decades": 7.7}, {"celsius": 400, "log10_per_second": {"r²SCAN+rVV10": 6.1, "HSE06-D3(BJ)": 2.1, "rev-vdW-DF2": 6.9, "RPBE": null, "ωB97M-V": 0.3}, "spread_in_decades": 6.6}]}, {"of": "Backwards from the path's end over saddle 1. The molecule can desorb instead, so this doesn't rank gases by how readily they react.", "rates": [{"celsius": 100, "log10_per_second": {"r²SCAN+rVV10": -50.6, "HSE06-D3(BJ)": -56.6, "rev-vdW-DF2": -45.6, "RPBE": null, "ωB97M-V": -61.8}, "spread_in_decades": 16.2}, {"celsius": 200, "log10_per_second": {"r²SCAN+rVV10": -37.2, "HSE06-D3(BJ)": -41.9, "rev-vdW-DF2": -33.2, "RPBE": null, "ωB97M-V": -46.0}, "spread_in_decades": 12.8}, {"celsius": 300, "log10_per_second": {"r²SCAN+rVV10": -28.4, "HSE06-D3(BJ)": -32.3, "rev-vdW-DF2": -25.1, "RPBE": null, "ωB97M-V": -35.7}, "spread_in_decades": 10.6}, {"celsius": 400, "log10_per_second": {"r²SCAN+rVV10": -22.2, "HSE06-D3(BJ)": -25.6, "rev-vdW-DF2": -19.5, "RPBE": null, "ωB97M-V": -28.4}, "spread_in_decades": 8.9}]}]}, "notes": ["Where two minima follow each other on the path, the saddle between them wasn't located. They can differ in conformation or in bonding."], "states": {"about": "All of these are r²SCAN+rVV10's, unless a key names another method. An atom's number is its place in the cell, and a bonded neighbour is any atom within about 1.3 times the sum of the covalent radii, which at a saddle can be a mere contact. Energies count from the surface before the step, with any arriving gas far away. An imaginary wavenumber is from DFT's curvature along a direction that the optimiser's model gave, so its size is a lower limit. Stiff vibrations are the harmonic ones above 1300 cm⁻¹, of the atoms around the reacting bonds alone. A slab's gap and edges are those of the whole thin slab at its k-points, surface states and underside included, so they aren't the material's own. Where a molecule has no bound empty level, its LUMO is a state of its box. The dipole is the whole cell's, and is positive where its positive end is on top.", "in_order": [{"state": "the surface before the step", "is": "a minimum", "lengths_Å": {"Ga168–C169": 1.96}, "bonded_neighbours_Å": {"Ga168": "O138 1.93, O156 2.00, C169 1.96, C173 1.97", "C169": "H172 1.09, H171 1.09, H170 1.10, Ga168 1.96"}, "bader_charges_e": {"Ga168": 1.57, "C169": -0.43}, "gap_eV": {"r²SCAN+rVV10": 3.14, "HSE06-D3(BJ)": 4.09}, "band_edges_from_the_vacuum_eV": {"r²SCAN+rVV10": {"highest_filled": -6.5, "lowest_empty": -3.36}, "HSE06-D3(BJ)": {"highest_filled": -7.09, "lowest_empty": -3.0}}, "dipole_e_Å": 0.03}, {"state": "the arriving gas", "is": "a molecule of H₂O₂", "lengths_Å": {"H179–O178": 1.88, "O177–O178": 1.45, "O177–H179": 0.97}, "stiff_vibrations_per_cm": [1332, 1444, 3758, 3761], "bonded_neighbours_Å": {"O177": "H179 0.97, O178 1.45", "O178": "H180 0.97, O177 1.45", "H179": "O177 0.97"}, "bader_charges_e": {"O177": -0.57, "O178": -0.57, "H179": 0.57}, "homo_lumo_gap_eV": {"r²SCAN+rVV10": 5.92, "HSE06-D3(BJ)": 7.33}}, {"state": "the adsorbed complex", "is": "a minimum off the path, the lowest that was found with the gas whole, which may lie at another site", "energy_eV": -1.07, "lengths_Å": {"H179–O178": 1.95, "O177–O178": 1.46, "O177–H179": 1.04, "H179–O153": 1.49, "O178–Ga126": 2.48}, "bonded_neighbours_Å": {"Ga126": "O106 1.89, O131 1.91, O154 1.91, O138 1.93, O114 2.08", "O153": "H166 0.96, Ga125 1.89", "O177": "H179 1.04, O178 1.46", "O178": "H180 0.97, O177 1.46", "H179": "O177 1.04"}, "bader_charges_e": {"Ga126": 2.01, "O153": -1.24, "O177": -0.61, "O178": -0.66, "H179": 0.65, "sum over the atoms from the gas": -0.02}, "gap_eV": {"r²SCAN+rVV10": 3.16, "HSE06-D3(BJ)": 4.11}, "dipole_e_Å": 0.08}, {"state": "the path's start", "is": "a minimum", "energy_eV": -0.78, "lengths_Å": {"Ga168–O177": 2.61, "C169–O177": 3.07, "H179–O178": 1.85, "Ga168–C169": 1.96, "O177–O178": 1.46, "O177–H179": 0.99}, "other_bonds_since_the_reactants": "Ga126–O178 formed"}, {"state": "saddle 1", "is": "a saddle", "energy_eV": -0.15, "lengths_Å": {"Ga168–O177": 2.02, "C169–O177": 2.35, "H179–O178": 1.99, "Ga168–C169": 2.11, "O177–O178": 1.79, "O177–H179": 0.99}, "angles_deg": {"C169–Ga168–O177": 69, "O178–O177–Ga168": 112, "H179–O177–Ga168": 101, "Ga168–C169–O177": 53, "O178–O177–C169": 164, "H179–O177–C169": 84, "O177–O178–H179": 30, "O177–H179–O178": 64}, "imaginary_wavenumber_per_cm": 369, "bonded_neighbours_Å": {"Ga168": "O138 1.94, O156 1.99, O177 2.02, C173 1.97, C169 2.11", "C169": "H171 1.08, H170 1.09, H172 1.09, Ga168 2.11", "O177": "H179 0.99, Ga168 2.02", "O178": "H180 0.97, Ga126 2.09", "H179": "O177 0.99"}, "bader_charges_e": {"Ga168": 1.68, "C169": -0.35, "O177": -0.74, "O178": -0.85, "H179": 0.64}, "gap_eV": {"r²SCAN+rVV10": 2.14, "HSE06-D3(BJ)": 2.88}, "dipole_e_Å": 0.17, "other_bonds_since_the_reactants": "Ga126–O178 formed"}, {"state": "intermediate 1", "is": "a minimum", "energy_eV": -4.32, "lengths_Å": {"Ga168–O177": 2.02, "C169–O177": 1.44, "H179–O178": 3.3, "Ga168–C169": 3.02, "O177–O178": 3.18, "O177–H179": 1.01}, "bonded_neighbours_Å": {"Ga168": "O138 1.85, O177 2.02, O178 2.07, O156 2.15, C173 1.96", "C169": "H170 1.09, H172 1.09, H171 1.09, O177 1.44", "O177": "H179 1.01, C169 1.44, Ga168 2.02", "O178": "H180 0.96, Ga126 1.99, Ga168 2.07", "H179": "O177 1.01"}, "bader_charges_e": {"Ga168": 1.8, "C169": 0.49, "O177": -1.22, "O178": -1.25, "H179": 0.65}, "gap_eV": {"r²SCAN+rVV10": 3.49, "HSE06-D3(BJ)": 4.7}, "dipole_e_Å": 0.44, "other_bonds_since_the_reactants": "Ga126–O178 and Ga168–O178 formed"}, {"state": "intermediate 2", "is": "a minimum", "energy_eV": -4.32, "lengths_Å": {"Ga168–O177": 2.03, "C169–O177": 1.44, "H179–O178": 3.31, "Ga168–C169": 3.01, "O177–O178": 3.18, "O177–H179": 1.01}, "other_bonds_since_the_reactants": "Ga126–O178 and Ga168–O178 formed"}, {"state": "saddle 2", "is": "a saddle", "energy_eV": -3.87, "lengths_Å": {"Ga168–O177": 1.94, "C169–O177": 1.43, "H179–O178": 1.27, "Ga168–C169": 2.96, "O177–O178": 2.43, "O177–H179": 1.18}, "angles_deg": {"C169–Ga168–O177": 24, "O178–O177–Ga168": 79, "H179–O177–Ga168": 87, "Ga168–C169–O177": 34, "O178–O177–C169": 118, "H179–O177–C169": 112, "O177–O178–H179": 8, "O177–H179–O178": 163}, "imaginary_wavenumber_per_cm": 570, "bonded_neighbours_Å": {"Ga168": "O138 1.86, O156 1.92, O177 1.94, C173 1.95", "C169": "H171 1.09, H172 1.09, H170 1.09, O177 1.43", "O177": "H179 1.18, C169 1.43, Ga168 1.94", "O178": "H180 0.96, Ga126 2.01", "H179": "O177 1.18"}, "bader_charges_e": {"Ga168": 1.76, "C169": 0.52, "O177": -1.2, "O178": -1.25, "H179": 0.64}, "gap_eV": {"r²SCAN+rVV10": 3.48, "HSE06-D3(BJ)": 4.7}, "dipole_e_Å": 0.43, "other_bonds_since_the_reactants": "Ga126–O178 formed"}, {"state": "the path's end", "is": "a minimum", "energy_eV": -4.97, "lengths_Å": {"Ga168–O177": 1.88, "C169–O177": 1.43, "H179–O178": 0.97, "Ga168–C169": 2.79, "O177–O178": 4.17, "O177–H179": 3.85}, "bonded_neighbours_Å": {"Ga168": "O138 1.85, O177 1.88, O156 1.96, C173 1.94", "C169": "H171 1.09, H170 1.09, H172 1.10, O177 1.43", "O177": "C169 1.43, Ga168 1.88, Ga127 2.04", "O178": "H179 0.97, H180 0.98, Ga126 2.20", "H179": "O178 0.97"}, "bader_charges_e": {"Ga168": 1.75, "C169": 0.52, "O177": -1.23, "O178": -1.22, "H179": 0.61}, "gap_eV": {"r²SCAN+rVV10": 3.46, "HSE06-D3(BJ)": 4.68}, "dipole_e_Å": 0.26, "other_bonds_since_the_reactants": "Ga126–O178 and Ga127–O177 formed"}, {"state": "the surface after the step", "is": "a minimum", "lengths_Å": {"Ga168–O177": 1.87, "C169–O177": 1.43, "Ga168–C169": 2.79}, "bonded_neighbours_Å": {"Ga168": "O138 1.85, O177 1.87, O156 1.95, C173 1.94", "C169": "H171 1.09, H170 1.09, H172 1.10, O177 1.43", "O177": "C169 1.43, Ga168 1.87, Ga127 2.04"}, "bader_charges_e": {"Ga168": 1.75, "C169": 0.52, "O177": -1.23}, "gap_eV": {"r²SCAN+rVV10": 3.44, "HSE06-D3(BJ)": 4.66}, "band_edges_from_the_vacuum_eV": {"r²SCAN+rVV10": {"highest_filled": -6.54, "lowest_empty": -3.1}, "HSE06-D3(BJ)": {"highest_filled": -7.39, "lowest_empty": -2.73}}, "dipole_e_Å": 0.24, "other_bonds_since_the_reactants": "Ga127–O177 formed"}, {"state": "the leaving gas", "is": "a molecule of H₂O", "lengths_Å": {"H179–O178": 0.96}, "stiff_vibrations_per_cm": [1642, 3810, 3914], "bonded_neighbours_Å": {"O178": "H180 0.96, H179 0.96", "H179": "O178 0.96"}, "bader_charges_e": {"O178": -1.13, "H179": 0.57}, "homo_lumo_gap_eV": {"r²SCAN+rVV10": 7.22, "HSE06-D3(BJ)": 7.97}}]}, "structures": {"about": "Positions in Å of the reacting groups and the atoms that hold them, with the vacuum along +z. The slab is periodic in its plane, so two bonded atoms may be printed a cell apart. The minima and saddles are r²SCAN+rVV10's.", "the path's start": "Ga126 -2.62 4.02 15.60; Ga127 -6.09 7.84 15.53; O138 -2.86 5.92 15.84; O156 -1.10 7.87 17.16; Ga168 -2.65 6.69 17.64; C169 -4.07 7.96 18.12; H170 -3.65 8.66 18.84; H171 -4.92 7.47 18.60; H172 -4.45 8.56 17.30; C173 -1.75 5.67 19.07; O177 -4.53 4.92 17.98; O178 -4.16 3.77 17.18; H179 -4.99 5.42 17.26; H180 -3.92 3.10 17.84", "saddle 1": "Ga126 -2.68 3.99 15.64; Ga127 -6.11 7.84 15.51; O138 -2.79 5.94 15.79; O156 -1.24 7.90 17.10; Ga168 -2.57 6.51 17.63; C169 -4.16 7.76 18.25; H170 -3.70 8.10 19.18; H171 -5.20 7.50 18.41; H172 -4.07 8.49 17.44; C173 -1.53 5.75 19.12; O177 -4.26 5.45 17.87; O178 -4.14 3.82 17.13; H179 -4.76 5.71 17.05; H180 -3.83 3.33 17.90", "saddle 2": "Ga126 -2.74 4.00 15.66; Ga127 -6.08 7.83 15.53; O138 -2.74 5.96 15.74; O156 -1.27 7.91 17.09; Ga168 -2.41 6.43 17.51; C169 -4.87 6.81 19.12; H170 -4.52 6.08 19.86; H171 -5.96 6.78 19.05; H172 -4.57 7.81 19.44; C173 -1.67 5.80 19.20; O177 -4.33 6.54 17.83; O178 -4.08 4.22 17.15; H179 -4.38 5.39 17.55; H180 -4.14 3.50 17.78", "the path's end": "Ga126 -2.70 4.01 15.60; Ga127 -5.95 7.86 15.69; O138 -2.92 5.93 15.70; O156 -1.37 7.84 17.09; Ga168 -2.99 6.78 17.34; C169 -4.83 8.64 18.30; H170 -5.23 8.00 19.09; H171 -5.58 9.39 18.05; H172 -3.94 9.17 18.67; C173 -2.86 6.03 19.13; O177 -4.51 7.87 17.14; O178 -4.08 3.73 17.29; H179 -5.00 4.06 17.26; H180 -4.13 2.76 17.15"}, "run_times": ["search for the lowest product with the learned potential PET-MAD and D3(BJ), 2 runs (180 to 181 atoms): 731 to 780 s each on 16 vCPUs (AMD EPYC).", "first guesses at the step's saddles with the learned potential PET-MAD and D3(BJ), 2 runs (180 to 181 atoms): 530 to 581 s each on 16 vCPUs (AMD EPYC, Intel Xeon).", "relaxations with a learned potential, and not DFT, 3 runs (176 to 180 atoms): 47 to 55 s each on one shared H100.", "checks of the proposed structures with the learned potential PET-MAD and D3(BJ), 3 runs (180 to 181 atoms): 42 to 341 s each on 8 vCPUs (AMD EPYC, Intel Xeon).", "r²SCAN+rVV10 relaxation in our DFT code, with the learned potential PET-MAD choosing the steps, 16 runs (168 to 180 atoms): 39 to 377 s each on 16 vCPUs (AMD EPYC, Intel Xeon).", "r²SCAN+rVV10 single point in our DFT code, with a search for lower electronic states, 22 runs (168 to 180 atoms): 55 to 319 s each on 16 vCPUs (AMD EPYC, Intel Xeon, Intel Xeon 6975P-C).", "r²SCAN+rVV10 relaxation of a molecule in our DFT code, with the learned potential PET-MAD choosing the steps, 3 runs (3 to 13 atoms): 18 to 46 s each on 8 vCPUs (AMD EPYC, Intel Xeon).", "r²SCAN+rVV10 single point of a molecule in our DFT code, with a search for lower electronic states, 3 runs (3 to 13 atoms): 17 to 37 s each on 8 vCPUs (AMD EPYC, Intel Xeon).", "search for the step's paths with the learned potential PET-MAD and D3(BJ) (180 atoms): 10,941 s on 16 vCPUs (AMD EPYC).", "searches for saddles and their ends with a learned potential, and not DFT, 3 runs (180 atoms): 44 to 815 s each on one shared H100.", "turning groups about their bonds, with no energies: 3 s on 4 vCPUs (Intel Xeon).", "r²SCAN+rVV10 search for saddles and their ends in our DFT code, with the learned potential PET-MAD choosing the steps (180 atoms): 1,822 s on 16 vCPUs (AMD EPYC).", "rev-vdW-DF2 single point in our DFT code, with a search for lower electronic states, 2 runs (176 to 177 atoms): 61 to 66 s each on 16 vCPUs (AMD EPYC).", "RPBE single point in our DFT code, with a search for lower electronic states, 2 runs (176 to 177 atoms): 38 to 63 s each on 16 vCPUs (AMD EPYC).", "HSE06-D3(BJ) single point in our DFT code, with a search for lower electronic states (177 atoms): 20 s on one H100.", "ωB97M-V single point in our DFT code, with a search for lower electronic states (177 atoms): 1,070 s on 16 vCPUs (AMD EPYC).", "rev-vdW-DF2 single point of a molecule in our DFT code, with a search for lower electronic states, 2 runs (3 to 4 atoms): 15 to 17 s each on 8 vCPUs (AMD EPYC, AMD EPYC 9755).", "RPBE single point of a molecule in our DFT code, with a search for lower electronic states, 2 runs (3 to 4 atoms): 8 s each on 8 vCPUs (AMD EPYC, AMD EPYC 9755).", "HSE06-D3(BJ) single point of a molecule in our DFT code, with a search for lower electronic states, 2 runs (3 to 4 atoms): 15 to 16 s each on 8 vCPUs (AMD EPYC, AMD EPYC 9755).", "ωB97M-V single point of a molecule in our DFT code, with a search for lower electronic states, 2 runs (3 to 4 atoms): 37 to 58 s each on 8 vCPUs (AMD EPYC, AMD EPYC 9755).", "HSE06-D3(BJ) single point in our DFT code, with a search for lower electronic states (176 atoms): 17 s on one H200.", "ωB97M-V single point in our DFT code, with a search for lower electronic states (176 atoms): 33 s on one H200.", "rev-vdW-DF2 single points on 6 structures in our DFT code, with a search for lower electronic states (180 atoms): 567 s on 16 vCPUs (Intel Xeon).", "RPBE single points on 6 structures in our DFT code, with a search for lower electronic states (180 atoms): 525 s on 16 vCPUs (AMD EPYC).", "HSE06-D3(BJ) single points on 6 structures in our DFT code, with a search for lower electronic states (180 atoms): 121 s on one H100.", "ωB97M-V single points on 6 structures in our DFT code, with a search for lower electronic states (180 atoms): 230 s on one H100.", "r²SCAN+rVV10 force constants by finite differences in our DFT code, 7 runs (176 to 180 atoms): 791 to 1,934 s each on 16 vCPUs (AMD EPYC, Intel Xeon).", "r²SCAN+rVV10 force constants by finite differences in our DFT code, 2 runs (3 to 4 atoms): 60 to 62 s each on 8 vCPUs (AMD EPYC, AMD EPYC 9755)."]}